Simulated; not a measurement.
{"formula": "Ba2TiSeS3", "space_group": "Immm", "property": "orbital make-up of the electronic states", "method": {"name": "r²SCAN+rVV10, with Löwdin's projections of the states", "program": "our DFT code", "known_error": "In our tests on 61 crystals, our DFT code and VASP agreed within 0.05 eV on a centre and 1 point on a share nine times in ten, but another choice of orbitals often changes a share by 10 to 60% of itself, and typically moves a centre by 0.1 eV, or by 0.3 for an early metal's d and 0.7 for a metal's p."}, "notes": ["Our DFT code projects the states on free atoms' orbitals, made orthogonal by Löwdin's method, and our own script averages over energy, so counts and shares are approximate.", "A shell's centre is the mean energy of the middle 80% of its filled states, over all its element's atoms, and its marks are the means around their 10% and 90% points. Its count includes its share of the bonds, so a formally empty shell has one too.", "Energies are from the Fermi level, and states are counted down to −17 eV. A shell may have gaps between its marks, so its centre is a mean and needn't be a level. Weight in a distant band can pull a mark far out, and the centre too.", "Densities of states are of both spins, and are converged to about 5%, except beside narrow peaks and in dips. Those at the Fermi level are averaged over about 0.1 eV, so beside a steep edge they take in its tail.", "The rest of the states lies in shells that aren't named, such as most elements' outer s, or in no orbital, as between the atoms. Most metals' empty p shells aren't projected on, so their neighbours' counts and shares take in part of that weight.", "The empty d shell of Ba is projected on for the shares, and not for the counts.", "The d shell of Ba is wide enough to take in part of the neighbours' states, so its weight at the Fermi level can be too high.", "These states are calculated without spin–orbit coupling, which would split Ba 5p and Se 4p."], "caution": "The crystal's structure or ground state is in some doubt; see the notes after the results.", "values": {"filled_shells": {"Ba 5p": {"electrons_per_atom": 6.0, "centre_eV": -12.49, "lower_mark_eV": -13.2, "upper_mark_eV": -11.5}, "Ti 3d": {"electrons_per_atom": 2.7, "centre_eV": null, "lower_mark_eV": null, "upper_mark_eV": -1.6}, "Se 4p": {"electrons_per_atom": 4.9, "centre_eV": -2.63, "lower_mark_eV": -4.5, "upper_mark_eV": -0.7}, "S 3p": {"electrons_per_atom": 5.1, "centre_eV": -2.07, "lower_mark_eV": -3.9, "upper_mark_eV": -0.7}}, "states_at_the_fermi_level_per_eV_per_atom": 0.034, "mean_states_per_eV_per_atom_in_ranges_from_the_fermi_level": {"−1.5 to 0 eV": 0.7, "−0.3 to 0 eV": 0.06, "0 to 0.3 eV": 0.024, "0 to 1.5 eV": 0.32}, "shares_at_the_fermi_level_percent": {"Se 4p": 40, "S 3p": 37, "Ti 3d": 17, "Ba 5d": 5, "the rest": 2}, "states_at_the_fermi_level_per_eV_per_atom_of_its_element": {"Ba 5d": 0.006, "Ti 3d": 0.04, "Se 4p": 0.096, "S 3p": 0.029}}, "structure": {"cell": {"a": 4.739, "b": 4.936, "c": 15.728}, "sites": [["Ba", "4i", 0, 0, 0.3554], ["Ti", "2a", 0, 0, 0], ["Se", "2d", 0.5, 0, 0.5], ["S", "2b", 0, 0.5, 0.5], ["S", "4i", 0, 0, 0.1589]], "relaxed_in": "r²SCAN+rVV10", "starting_structure": "a calculated one from the Alexandria database"}, "ground_state": {"method": "r²SCAN+rVV10", "program": "our DFT code", "energy_above_hull_meV_per_atom": 78, "magnetic_order": "none"}, "notes_on_the_results": {"notes": ["Part of Ti 3d lies far down, among the s bands, which pull its lower mark down to −7.7 eV, and can pull its centre too, which comes out at −3.13 eV, so neither is given as a value.", "Within 1.5 eV of the Fermi level the density of states, per eV and atom and averaged over about 0.1 eV, is highest (1.23) at −0.55 eV. It stays above half of that from −1.23 to −0.38 eV. Within 1.5 eV of the Fermi level it is lowest (0.019) at +0.05 eV.", "The remaining notes are on the crystal's structure and ground state.", "The ground state's bands, in r²SCAN+rVV10, touch or overlap only slightly, and that functional can close a real gap."]}, "run_times": {"this_property": ["Our DFT code, r²SCAN+rVV10 single point with density of states, 2 runs (7 atoms, 8×8×8 k-mesh, 15×15×15 k-mesh for the density of states): 27 to 30 s each on 16 vCPUs (AMD EPYC).", "Of these, the runs added for the analysis of the shells (methods run: r²SCAN+rVV10) used 8.0 vCPU-minutes.", "Of these, the runs added for the analysis of the Fermi level (methods run: r²SCAN+rVV10) used 7.2 vCPU-minutes.", "A calculation may also rest on runs that weren't added for it."]}}